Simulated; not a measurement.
{"material": "amorphous SiO₂/largely crystalline HfO₂ with an oxide layer of 50% Ga and 50% Lu", "family": "dipole layers between amorphous silica and largely crystalline hafnia", "design": {"dopant": "Ga", "codopant": "Lu", "share": 50}, "added_cations_1e14_per_cm2": {"Ga": 3.63, "Lu": 3.63}, "method": "Learned potentials made this structure. NEP89 quenched the two films, and PET-MAD relaxed them, and then, with every mass set to 25 u, melted the middle of the stack at 5000 K, held it at 3200 K for 4.5 ps, cooled it to 1400 K in 9 ps and then to 100 K, and relaxed it. r²SCAN at 500 eV (PAW, Γ point, dipole correction) then relaxed it for up to 12 steps, towards 0.12 eV/Å. Atoms tagged 0 stayed where the potentials put them, and those tagged 2 moved as one body. The undoped stacks' and crystalline oxides' values were calculated beforehand in the DFT code, with the same PAW files. A threshold shift is the vacuum step of a blank, which is the same stack with a layer of HfO₂, less this stack's.", "check_against_measurements": "This method missed its check: for six elements, differences between mean shifts were 0.32 V off, where 0.25 was allowed and predicting no change gives 0.44. That supports a large change's direction, and not its size. The other quantities are unchecked. No measured shift was compared for Ga. No measured shift was compared for Lu.", "limits": "There is no silicon channel, gate metal or fixed charge, and the layer was put at the interface by hand. The potentials have no explicit long-range electrostatics. PET-MAD's energies favour large dipoles more than r²SCAN's do, so it probably exaggerates differences between layers. The slab's free faces can set its gap. The melt's height is fixed by an assumed volume for each oxide, which the added thickness mostly repeats.", "note": "This is one small glass. Its step scatters from glass to glass by 0.6 to 1.2 V, depending on the layer, so only the mean of many is a prediction. A state's shares are as the DFT code divides it among the atoms, and another division would give other shares.", "zero_of_the_shifts": "The blank only adds HfO₂ to HfO₂, which should shift nothing, yet its vacuum step lies 0.26 ± 0.05 V from that of the stack with no layer, for an unknown cause. So the zero of these shifts is unsure by about that much, and those from the blank were mostly more negative than the measured ones.", "threshold_shift_of_all_cells_V": {"mean": 0.022, "standard_error": 0.071, "cells": 127, "mean_from_the_stack_with_no_layer": 0.288}, "r2SCAN": {"vacuum_step_hafnia_less_silica_eV": -2.01, "slab_gap_eV": 3.916, "highest_filled_state_shares": {"O": 0.92, "Si": 0.03, "Hf": 0.0, "Ga": 0.0, "Lu": 0.04}, "lowest_empty_state_shares": {"O": 0.39, "Si": 0.0, "Hf": 0.61, "Ga": 0.0, "Lu": 0.0}, "threshold_shift_V": 0.641, "largest_force_left_eV_per_angstrom": 0.605, "dopants": {"Ga": {"effective_coordination_number": 4.43, "oxygen_bond_angstrom": 1.882, "share_of_its_oxygens_on_Si": 0.43, "share_of_its_oxygens_on_Hf": 0.43}, "Lu": {"effective_coordination_number": 4.76, "oxygen_bond_angstrom": 2.182, "share_of_its_oxygens_on_Si": 0.59, "share_of_its_oxygens_on_Hf": 0.41}}, "Si_O_Si_bridges": 38, "oxygens_on_one_Si": 20, "O_O_bonds": 0}, "structure_from_the_learned_potentials": {"cell_angstrom": [10.5, 10.5, 29.0], "elements": "O O Si O O O O Si Si O O Si O O O Si O O Si Si Si O O Si O O O Si O O Si Si O O O O O Si Si O O O Si Si O O Si O O Si O O O O O O O O O Si O Si Si O O O O Si Si O O Si Hf O O O Hf Hf O O O Hf O Hf O Hf Hf O O Hf Hf O O O O Hf O O O O Hf Hf O Hf Hf O O O O O O O O O Hf Hf Hf Hf O O O O O Hf O O Hf O O O O Hf O O O Hf Hf O O O Hf O O O Ga O Lu Lu Ga Lu O O O O Lu Ga O Ga O O O O O O", "tags": "10001011101011000110110111110011001110110101000100010101111001010000100011221212111121222222212221121212211211221112122212211111111212221122122111111111111111111111", "positions_angstrom": [[10.017, 1.956, 11.352], [0.514, 7.755, 8.217], [7.578, 5.099, 6.256], [5.448, 2.96, 7.61], [0.227, 9.985, 10.903], [6.96, 9.418, 6.039], [1.27, 5.11, 14.816], [8.194, 7.343, 10.296], [2.626, 0.57, 9.602], [1.35, 4.02, 5.671], [1.386, 9.828, 13.373], [0.034, 3.964, 6.656], [1.292, 1.484, 9.559], [4.696, 8.041, 12.607], [3.249, 5.728, 5.902], [6.077, 6.374, 8.51], [7.47, 6.648, 5.682], [9.496, 6.527, 9.611], [10.405, 0.921, 10.179], [3.808, 7.034, 6.666], [6.968, 2.292, 11.746], [6.905, 3.734, 11.051], [5.039, 7.69, 5.837], [9.559, 1.77, 12.905], [0.565, 5.755, 12.329], [7.924, 8.963, 9.959], [7.455, 1.076, 10.785], [5.327, 9.506, 12.578], [6.71, 7.757, 7.943], [0.316, 5.029, 7.847], [6.909, 10.262, 9.95], [1.564, 9.575, 11.765], [4.504, 6.445, 8.04], [2.979, 3.756, 7.743], [5.529, 2.128, 12.492], [2.762, 0.0, 11.138], [8.107, 2.543, 12.942], [4.164, 3.02, 8.567], [0.14, 5.865, 13.901], [2.755, 1.543, 15.428], [4.05, 3.232, 5.419], [1.693, 5.946, 9.96], [5.555, 2.891, 6.004], [0.833, 9.821, 17.715], [9.461, 0.794, 8.85], [3.743, 1.508, 8.975], [9.966, 0.881, 7.32], [4.278, 10.485, 13.482], [0.534, 10.145, 7.008], [2.902, 4.169, 6.152], [2.411, 9.718, 8.747], [6.717, 6.496, 10.016], [6.595, 4.036, 5.492], [8.371, 9.493, 15.557], [0.008, 2.388, 7.044], [9.256, 4.999, 14.109], [8.343, 7.076, 11.867], [3.19, 5.836, 12.241], [1.804, 7.998, 11.567], [0.559, 6.25, 8.858], [9.084, 4.483, 6.09], [6.798, 9.612, 15.158], [1.488, 8.949, 7.661], [4.356, 3.862, 9.898], [8.576, 0.774, 6.51], [6.12, 1.372, 5.828], [6.996, 5.216, 7.791], [7.029, 0.372, 6.765], [1.835, 6.388, 11.525], [2.605, 8.134, 6.776], [6.599, 0.377, 8.389], [6.583, 7.89, 6.318], [2.087, 2.284, 17.523], [0.854, 9.591, 16.076], [6.598, 5.611, 23.573], [1.679, 0.363, 21.767], [4.218, 3.801, 19.322], [2.79, 9.11, 22.049], [6.038, 5.099, 13.238], [9.456, 3.861, 21.568], [6.12, 8.531, 16.183], [7.296, 5.403, 18.054], [8.419, 2.287, 19.91], [9.944, 3.968, 19.533], [4.156, 2.113, 23.537], [10.042, 9.313, 14.53], [0.204, 0.359, 23.154], [4.209, 0.364, 21.573], [9.405, 2.112, 23.528], [2.793, 2.112, 22.058], [8.04, 5.61, 22.045], [9.403, 5.615, 23.524], [6.6, 9.106, 23.574], [2.265, 0.137, 17.968], [1.347, 2.111, 23.581], [5.455, 0.357, 23.158], [4.207, 3.86, 21.574], [8.376, 7.242, 17.883], [0.395, 5.708, 19.518], [6.926, 3.858, 21.766], [4.028, 7.459, 19.338], [5.453, 7.358, 23.151], [0.755, 3.056, 16.26], [5.454, 3.859, 23.159], [8.042, 2.11, 22.051], [8.259, 5.546, 19.908], [3.121, 4.009, 17.623], [1.676, 3.861, 21.768], [3.462, 5.558, 19.898], [9.155, 4.38, 17.709], [9.454, 7.359, 21.562], [6.926, 0.359, 21.764], [8.146, 2.245, 16.179], [5.868, 6.817, 18.541], [6.299, 1.864, 16.916], [0.201, 3.86, 23.157], [6.848, 8.642, 18.04], [2.79, 5.612, 22.051], [1.346, 5.613, 23.575], [9.458, 0.364, 21.566], [6.03, 3.814, 18.425], [4.204, 7.358, 21.567], [6.599, 2.107, 23.577], [3.864, 0.23, 19.411], [5.237, 9.264, 19.104], [3.184, 3.103, 13.364], [8.8, 0.467, 19.322], [7.25, 0.268, 18.062], [5.99, 0.473, 15.543], [4.568, 1.53, 17.988], [0.444, 8.548, 18.596], [0.201, 7.36, 23.149], [2.879, 9.066, 20.007], [1.673, 7.361, 21.757], [4.156, 9.108, 23.524], [8.04, 9.109, 22.043], [9.295, 3.698, 15.812], [10.209, 0.448, 17.991], [6.924, 7.36, 21.756], [1.348, 9.107, 23.574], [9.693, 7.246, 19.455], [9.405, 9.111, 23.519], [4.155, 5.613, 23.529], [3.026, 7.436, 17.725], [5.848, 4.657, 15.007], [4.394, 5.736, 15.167], [4.594, 4.097, 11.888], [7.909, 5.124, 12.344], [1.723, 3.006, 14.524], [2.675, 6.007, 16.32], [10.336, 7.393, 14.299], [9.398, 0.247, 13.331], [2.792, 7.699, 14.852], [6.662, 9.46, 13.542], [2.824, 9.797, 14.975], [4.426, 1.837, 14.084], [0.793, 2.72, 18.947], [3.952, 6.844, 13.706], [5.667, 9.862, 10.998], [3.156, 2.143, 19.93], [10.491, 2.602, 13.93], [8.257, 9.041, 19.853], [5.355, 2.912, 15.37], [7.314, 4.927, 16.066]]}, "structure_after_r2SCAN": {"cell_angstrom": [10.5, 10.5, 29.0], "elements": "O O Si O O O O Si Si O O Si O O O Si O O Si Si Si O O Si O O O Si O O Si Si O O O O O Si Si O O O Si Si O O Si O O Si O O O O O O O O O Si O Si Si O O O O Si Si O O Si Hf O O O Hf Hf O O O Hf O Hf O Hf Hf O O Hf Hf O O O O Hf O O O O Hf Hf O Hf Hf O O O O O O O O O Hf Hf Hf Hf O O O O O Hf O O Hf O O O O Hf O O O Hf Hf O O O Hf O O O Ga O Lu Lu Ga Lu O O O O Lu Ga O Ga O O O O O O", "tags": "10001011101011000110110111110011001110110101000100010101111001010000100011221212111121222222212221121212211211221112122212211111111212221122122111111111111111111111", "positions_angstrom": [[10.061, 2.02, 11.254], [0.514, 7.755, 8.217], [7.578, 5.099, 6.256], [5.448, 2.96, 7.61], [0.27, 10.02, 10.928], [6.96, 9.418, 6.039], [0.71, 5.68, 15.135], [8.245, 7.384, 10.233], [2.633, 0.574, 9.587], [1.35, 4.02, 5.671], [1.471, 9.93, 13.386], [0.034, 3.964, 6.656], [1.301, 1.48, 9.494], [4.983, 7.941, 12.463], [3.249, 5.728, 5.902], [6.077, 6.374, 8.51], [7.47, 6.648, 5.682], [9.499, 6.499, 9.573], [10.435, 0.921, 10.144], [3.808, 7.034, 6.666], [7.022, 2.268, 11.643], [6.831, 3.671, 10.896], [5.039, 7.69, 5.837], [9.595, 1.905, 12.793], [0.728, 5.938, 12.39], [7.999, 8.977, 9.86], [7.555, 1.017, 10.766], [5.444, 9.455, 12.417], [6.71, 7.757, 7.943], [0.316, 5.029, 7.847], [6.964, 10.253, 9.889], [1.63, 9.64, 11.785], [4.504, 6.445, 8.04], [2.979, 3.756, 7.743], [5.623, 2.033, 12.415], [2.791, 0.092, 11.139], [8.162, 2.679, 12.796], [4.164, 3.02, 8.567], [-0.048, 6.209, 13.782], [3.005, 1.364, 15.256], [4.05, 3.232, 5.419], [1.701, 5.994, 9.948], [5.555, 2.891, 6.004], [1.131, 10.057, 17.539], [9.461, 0.794, 8.85], [3.743, 1.508, 8.975], [9.966, 0.881, 7.32], [4.4, 10.317, 13.4], [0.534, 10.145, 7.008], [2.902, 4.169, 6.152], [2.411, 9.718, 8.747], [6.765, 6.487, 10.011], [6.595, 4.036, 5.492], [8.347, 9.673, 15.528], [0.008, 2.388, 7.044], [9.207, 5.132, 13.766], [8.405, 7.155, 11.798], [3.297, 5.806, 12.067], [1.98, 8.092, 11.517], [0.559, 6.25, 8.858], [9.084, 4.483, 6.09], [6.868, 9.858, 14.843], [1.488, 8.949, 7.661], [4.343, 3.925, 9.842], [8.576, 0.774, 6.51], [6.12, 1.372, 5.828], [6.996, 5.216, 7.791], [7.029, 0.372, 6.765], [1.944, 6.481, 11.483], [2.605, 8.134, 6.776], [6.599, 0.377, 8.389], [6.583, 7.89, 6.318], [2.476, 2.474, 17.249], [1.106, 9.556, 15.981], [6.966, 5.898, 23.175], [2.047, 0.65, 21.369], [4.544, 4.092, 18.968], [3.158, 9.397, 21.651], [5.941, 5.221, 13.064], [9.824, 4.149, 21.17], [6.016, 8.902, 15.849], [7.596, 5.678, 17.67], [8.74, 2.573, 19.527], [10.266, 4.226, 19.12], [4.524, 2.4, 23.139], [10.166, 9.545, 14.519], [0.572, 0.647, 22.756], [4.577, 0.651, 21.175], [9.772, 2.4, 23.13], [3.161, 2.4, 21.66], [8.408, 5.898, 21.647], [9.771, 5.903, 23.126], [6.967, 9.393, 23.176], [2.531, 0.387, 17.771], [1.715, 2.398, 23.183], [5.822, 0.645, 22.76], [4.574, 4.147, 21.176], [8.703, 7.51, 17.473], [0.715, 5.98, 18.973], [7.293, 4.146, 21.368], [4.363, 7.764, 18.867], [5.821, 7.645, 22.753], [1.177, 3.191, 15.891], [5.822, 4.146, 22.761], [8.41, 2.397, 21.653], [8.596, 5.828, 19.539], [3.383, 4.274, 17.343], [2.044, 4.148, 21.37], [3.801, 5.883, 19.48], [9.415, 4.616, 17.34], [9.822, 7.647, 21.164], [7.294, 0.647, 21.366], [8.438, 2.563, 15.862], [6.19, 7.115, 18.094], [6.616, 2.205, 16.61], [0.569, 4.148, 22.759], [7.186, 8.944, 17.539], [3.158, 5.9, 21.653], [1.714, 5.901, 23.177], [9.826, 0.652, 21.168], [6.352, 4.047, 18.092], [4.572, 7.646, 21.169], [6.967, 2.394, 23.179], [4.247, 0.489, 19.049], [5.59, 9.534, 18.683], [3.307, 2.927, 13.214], [9.076, 0.74, 18.946], [7.5, 0.591, 17.723], [6.232, 0.822, 15.124], [4.799, 1.798, 17.587], [0.769, 8.896, 18.56], [0.569, 7.648, 22.751], [3.267, 9.322, 19.624], [2.041, 7.648, 21.359], [4.524, 9.396, 23.126], [8.408, 9.397, 21.645], [9.714, 3.956, 15.447], [10.458, 0.669, 17.589], [7.292, 7.647, 21.358], [1.716, 9.395, 23.176], [9.972, 7.498, 19.078], [9.773, 9.399, 23.121], [4.522, 5.901, 23.131], [3.338, 7.835, 17.209], [5.897, 4.836, 14.863], [4.408, 5.829, 15.085], [4.594, 3.979, 11.822], [7.79, 5.203, 12.074], [1.918, 2.521, 14.274], [2.622, 6.161, 16.144], [10.026, 7.743, 13.96], [9.44, 0.423, 13.34], [2.732, 7.572, 14.426], [6.86, 9.584, 13.259], [3.152, 9.505, 15.033], [4.683, 1.702, 14.044], [1.083, 2.934, 18.58], [4.133, 6.757, 13.48], [5.676, 9.849, 10.838], [3.49, 2.435, 19.552], [10.644, 2.726, 13.724], [8.544, 9.314, 19.45], [5.461, 3.1, 15.198], [7.419, 5.23, 15.761]]}, "run_times": ["melt and quench of 2 cells with the learned potential PET-MAD, 64 runs (164 atoms): 2,019 to 6,539 s each on 4 vCPUs (AMD EPYC, Intel Xeon).", "r²SCAN relaxation, 128 runs (164 atoms): 152 to 1,283 s each on 16 vCPUs (AMD EPYC, Intel Xeon).", "HSE06 single point, 3 runs (164 atoms): 629 to 732 s each on 16 vCPUs (AMD EPYC)."]}